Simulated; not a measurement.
{"formula": "LaY2MgO", "space_group": "P4/mmm", "property": "relaxed structure and formation energy", "method": {"name": "r²SCAN", "program": "dft", "known_error": "On compounds other than oxides and halides in our tests, it missed measured formation enthalpies by 0.06 eV per atom and volumes by 1.6% on average. Its competing phases and elements may have used any of our builds. Put on one zero, their energies agreed within 0.13 meV per atom in nine of ten, but about one magnetic run in fifty ended in another state."}, "notes": ["A learned potential took the relaxation's first steps, and DFT finished it. No distortion of lower symmetry was looked for, except any that an order of spins or orbitals brings, so the crystal may be unstable against one.", "The hull is built from a list of measured and predicted phases of these elements, in the same method. Most of those were relaxed by a learned potential and then loosely by DFT, which in a few left the potential's cell as it was.", "In our tests the cohesive energies of 22 transition metals missed by 0.4 eV per atom on average, and a compound carries its elements' errors in proportion.", "The states at the Fermi level are averaged over about 0.1 eV.", "Our list of phases has no other structure of this formula, so none was compared."], "structure": {"cell": {"a": 4.846, "c": 5.123}, "sites": [["La", "1a", 0, 0, 0], ["Y", "2e", 0, 0.5, 0.5], ["Mg", "1c", 0.5, 0.5, 0], ["O", "1b", 0, 0, 0.5]], "relaxed_in": "r²SCAN", "before_relaxation": {"source": "a calculated one from the Alexandria database", "space_group": "P4/mmm", "cell": {"a": 4.865, "c": 5.116}, "sites": [["La", "1a", 0, 0, 0], ["Y", "2e", 0, 0.5, 0.5], ["Mg", "1c", 0.5, 0.5, 0], ["O", "1b", 0, 0, 0.5]]}}, "values": {"formation_energy_eV_per_atom": -1.28, "energy_above_hull_meV_per_atom": 61, "cohesive_energy_eV_per_atom": 4.62, "band_gap_eV": 0.0, "states_at_fermi_level_per_eV_per_atom": 0.69, "unenhanced_sommerfeld_coefficient_mJ_per_K2_per_mol_of_atoms": 1.62, "density_g_per_cm3": 4.93, "volume_Å3_per_atom": 24.06, "magnetic_order": "none", "dimensions_of_bonding": 3, "is_polar": false, "nearest_neighbours_Å": {"Y–O": 2.42, "La–O": 2.56, "La–Mg": 3.43}, "neighbours": {"La": "2 O at 2.56 Å (180° apart), 4 Mg at 3.43 Å and 8 Y at 3.53 Å", "Y": "2 O at 2.42 Å (180° apart), 4 Y at 3.43 Å, 4 La at 3.53 Å and 4 Mg at 3.53 Å", "Mg": "4 La at 3.43 Å and 8 Y at 3.53 Å [cuboctahedron]", "O": "4 Y at 2.42 Å and 2 La at 2.56 Å [OY₄La₂ octahedron]"}, "lowest_mixture_of_other_formulas": [{"formula": "LaMg", "space_group": "Pm-3m", "share_of_atoms": 0.4, "formation_energy_eV_per_atom": -0.125, "structure_is_from": "the Materials Project"}, {"formula": "Y2O3", "space_group": "Ia-3", "share_of_atoms": 0.333, "formation_energy_eV_per_atom": -3.871, "structure_is_from": "the Materials Project"}, {"formula": "Y", "share_of_atoms": 0.267}], "energy_above_that_mixture_meV_per_atom": 61}, "notes_on_the_results": {"notes": ["The formation energy is relative to double hcp La, hcp Y (ferromagnetic in r²SCAN, unlike the real metal; the moments lower that metal by about 40 meV per Y atom), hcp Mg and O₂ molecules.", "No lower state came from starting with parallel or opposed spins."]}, "run_times": {"relaxation_and_ground_state": ["The learned potential PET-MAD, first guess at the structure, which DFT may not use (5 atoms): 10 s on 4 vCPUs (AMD EPYC).", "r²SCAN single point, 12 runs: from 7 s (5 atoms, 250 k-points, light settings) to 18 s (10 atoms, 128 k-points, spin-polarised, light settings) on 4 vCPUs (AMD EPYC), summing to 2.2 min.", "r²SCAN relaxation (5 atoms, 320 k-points, 4 steps): 13 s on 4 vCPUs (AMD EPYC).", "r²SCAN single point with band energies (5 atoms, 360 k-points, bands at 186 k-points): 11 s on 4 vCPUs (AMD EPYC).", "Together these used 11 vCPU-minutes."]}}